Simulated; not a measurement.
{"material": "amorphous Ho₀.₆Ge₀.₄O₁.₇ on 4H-SiC", "family": "amorphous insulators on GaN and silicon carbide", "design": {"channel": "4H-SiC", "host": "Ho", "guest": "Ge", "share": 0.4, "nitrogen": 0}, "what": "one cell of amorphous Ho₀.₆Ge₀.₄O₁.₇", "formula": "Ho24Ge16O68", "method": "Quenched from the melt with the learned potential PET-MAD, which also gave the vibrations, and relaxed with its cell in r²SCAN (our DFT code). The gap with vibrations is from one snapshot, so its difference from the gap at rest is noisy. A gap is at Γ. It passes over one filled level for every 20 anions, and up to as many empty ones that are spread over fewer than ten atoms. The optical permittivity is from r²SCAN in VASP.", "check_against_measurements": {"summary": "Barriers for holes were compared with 18 photoemission values from three groups, mostly of simple oxides on GaN. A change of insulator within one group's values was 0.63 eV off, against 1.03 eV for predicting no change, but among the metal oxides alone it was hardly better than predicting no change. Barriers for electrons failed the same check (1.6 eV off, no better than no change), and oxynitrides, the interface's own dipole and the other properties are unchecked.", "properties": {"barrier for holes": {"bar": "missed, with an error in a change of 0.63 eV, where 0.5 was allowed and predicting no change gives 1.03", "least_change_taken_as_resolved": "0.65 eV"}}, "failed": {"barrier for electrons": "an error in a change of 1.63 eV, against a bar of 0.50 and 1.60 for predicting no change"}}, "known_limit": "Against 12 measured cases on GaN and SiC, ten of this method's conduction edges were within about 0.8 eV, as often high as low. MgO's was about 3 eV too low, and that of an oxide of Al and Ti 1.5 eV too high. So a change in the barrier for electrons between insulators was no better than predicting none. Where our DFT code holds a lanthanide's 4f shell in the core, it uses pslibrary's PAW files with an added f projector. That projector was set by agreement with VASP, so a repeat in VASP isn't wholly independent.", "caveats": ["The learned potential treated Ho as Y. DFT has Ho with its 4f shell in the core, so the edges leave out any 4f levels.", "By our own rule, a cell is partly crystallised if its cations' strongest Bragg peak is over half a perfect crystal's. Glassy ones have 0.15 to 0.4 of it, and some lie between.", "The hybrid's gaps of these glasses can miss those of real films by about 2 eV either way. Silica's is 9.9 eV against a measured 8.9 (Afanas'ev and Stesmans, 2000), and MgO's barriers on GaN are 2.3 eV for holes and 0.1 for electrons, against a measured 1.2 and 2.8 (Supardan and colleagues, 2019)."], "quench_ps": 14.1, "partly_crystallised": false, "density_g_cm3": 6.806, "optical_permittivity_zz": 3.368, "gap_ev": {"r2scan": 3.579, "hse06": 4.651, "dielectric_dependent_pbe0": 5.844, "dielectric_dependent_pbe0_with_vibrations": 5.54}, "cations": {"Ge": {"anions_around": 4.25, "median_bond_angstrom": 1.767}, "Ho": {"anions_around": 6.917, "median_bond_angstrom": 2.31}}, "largest_force_left_ev_angstrom": 0.131, "structure_from_learned_potential": {"lattice_angstrom": [[11.713, 0.0, 0.0], [0.0, 11.713, 0.0], [0.0, 0.0, 11.713]], "sites_fractional": [["Ho", 0.9477, 0.5217, 0.1384], ["Ge", 0.078, 0.4472, 0.7307], ["Ho", 0.9617, 0.1534, 0.1957], ["O", 0.6098, 0.9828, 0.2751], ["Ge", 0.771, 0.956, 0.5996], ["O", 0.9558, 0.6785, 0.2393], ["Ge", 0.889, 0.5623, 0.8343], ["Ho", 0.8385, 0.274, 0.6622], ["O", 0.9606, 0.9669, 0.3428], ["O", 0.3427, 0.9094, 0.4825], ["O", 0.9367, 0.1906, 0.8029], ["Ho", 0.7724, 0.6861, 0.5566], ["O", 0.6505, 0.3171, 0.4415], ["O", 0.1484, 0.7678, 0.3732], ["O", 0.1457, 0.9253, 0.6006], ["O", 0.7307, 0.076, 0.6777], ["Ho", 0.0546, 0.7403, 0.6473], ["O", 0.3128, 0.7151, 0.0186], ["Ge", 0.395, 0.3545, 0.021], ["Ho", 0.5835, 0.5081, 0.9238], ["Ge", 0.7205, 0.7385, 0.0141], ["Ge", 0.9309, 0.0858, 0.4374], ["O", 0.2072, 0.3581, 0.3561], ["O", 0.2685, 0.9355, 0.9674], ["Ho", 0.6794, 0.1507, 0.3409], ["O", 0.9289, 0.2245, 0.0252], ["O", 0.995, 0.3535, 0.2213], ["Ge", 0.8649, 0.1373, 0.9239], ["Ho", 0.1059, 0.2278, 0.9465], ["O", 0.1973, 0.6518, 0.561], ["O", 0.3987, 0.3335, 0.1733], ["O", 0.2831, 0.0691, 0.3207], ["O", 0.4209, 0.773, 0.2881], ["O", 0.5639, 0.571, 0.1864], ["O", 0.2292, 0.8975, 0.2028], ["Ho", 0.4102, 0.8236, 0.896], ["O", 0.3789, 0.3368, 0.5474], ["Ho", 0.5989, 0.1432, 0.791], ["O", 0.6768, 0.5298, 0.5167], ["Ho", 0.3275, 0.727, 0.4445], ["Ho", 0.5496, 0.4021, 0.5936], ["O", 0.7192, 0.7181, 0.3424], ["O", 0.1766, 0.1272, 0.811], ["O", 0.6281, 0.2143, 0.1705], ["O", 0.9279, 0.4302, 0.7533], ["Ho", 0.0151, 0.3313, 0.4048], ["Ho", 0.3112, 0.2107, 0.4188], ["O", 0.3614, 0.9387, 0.7399], ["O", 0.8051, 0.0575, 0.1817], ["O", 0.9516, 0.1379, 0.5779], ["O", 0.4253, 0.1939, 0.777], ["Ho", 0.0303, 0.0257, 0.7229], ["O", 0.7567, 0.526, 0.8886], ["O", 0.984, 0.5624, 0.9551], ["O", 0.7759, 0.4875, 0.2923], ["O", 0.5224, 0.9962, 0.916], ["O", 0.0772, 0.5289, 0.3703], ["O", 0.4205, 0.5896, 0.5561], ["O", 0.0456, 0.8463, 0.0532], ["O", 0.4421, 0.0872, 0.1168], ["O", 0.878, 0.6539, 0.7142], ["Ge", 0.9633, 0.8528, 0.9293], ["O", 0.708, 0.8573, 0.1011], ["O", 0.303, 0.5626, 0.3231], ["Ge", 0.0308, 0.6788, 0.3656], ["Ho", 0.7803, 0.8929, 0.2782], ["Ho", 0.2524, 0.4831, 0.5179], ["O", 0.1111, 0.3762, 0.6001], ["O", 0.8699, 0.3942, 0.5078], ["O", 0.7698, 0.627, 0.1094], ["O", 0.4809, 0.1765, 0.343], ["O", 0.7201, 0.1357, 0.9345], ["O", 0.2954, 0.4663, 0.7136], ["Ge", 0.7474, 0.429, 0.43], ["Ho", 0.2109, 0.5872, 0.9306], ["Ho", 0.1517, 0.9578, 0.3711], ["Ho", 0.278, 0.2673, 0.7089], ["O", 0.5864, 0.7071, 0.9541], ["O", 0.1079, 0.0797, 0.0832], ["O", 0.3426, 0.682, 0.796], ["O", 0.9075, 0.9051, 0.6327], ["O", 0.1455, 0.3751, 0.8423], ["O", 0.0721, 0.1471, 0.3845], ["O", 0.9461, 0.6979, 0.487], ["O", 0.1568, 0.5175, 0.1297], ["O", 0.2766, 0.1193, 0.5811], ["Ge", 0.4817, 0.2109, 0.1962], ["Ge", 0.6934, 0.6104, 0.2438], ["Ge", 0.1668, 0.9386, 0.0773], ["Ho", 0.356, 0.0892, 0.9166], ["O", 0.662, 0.3011, 0.7021], ["O", 0.5288, 0.3291, 0.9626], ["O", 0.8411, 0.7644, 0.9254], ["O", 0.0522, 0.8404, 0.812], ["O", 0.6809, 0.8399, 0.5881], ["O", 0.0992, 0.5909, 0.7634], ["Ge", 0.393, 0.579, 0.7048], ["Ge", 0.292, 0.9715, 0.6135], ["O", 0.5248, 0.5201, 0.7486], ["O", 0.922, 0.9977, 0.9033], ["Ge", 0.1872, 0.4811, 0.2698], ["Ho", 0.6368, 0.0375, 0.0778], ["Ho", 0.3928, 0.6405, 0.1677], ["Ho", 0.419, 0.9579, 0.2764], ["O", 0.375, 0.5008, 0.9968], ["O", 0.2892, 0.2583, 0.9811], ["O", 0.8644, 0.204, 0.3626], ["O", 0.7818, 0.0157, 0.4549]]}, "structure_after_r2scan": {"lattice_angstrom": [[11.445, -0.061, -0.252], [-0.061, 11.606, 0.45], [-0.252, 0.45, 11.427]], "sites_fractional": [["Ho", 0.944, 0.5677, 0.1407], ["Ge", 0.0647, 0.4361, 0.7189], ["Ho", 0.8615, 0.2206, 0.177], ["O", 0.6198, 0.9767, 0.2903], ["Ge", 0.7942, 0.9398, 0.6029], ["O", 0.9349, 0.7283, 0.2469], ["Ge", 0.8762, 0.5385, 0.8366], ["Ho", 0.8197, 0.2549, 0.6433], ["O", 0.9922, 0.9498, 0.3659], ["O", 0.3927, 0.9399, 0.4876], ["O", 0.9399, 0.1657, 0.7729], ["Ho", 0.7574, 0.6633, 0.5528], ["O", 0.6466, 0.281, 0.5059], ["O", 0.1572, 0.7971, 0.3225], ["O", 0.1974, 0.8941, 0.6261], ["O", 0.7284, 0.0674, 0.6437], ["Ho", 0.0414, 0.7401, 0.6509], ["O", 0.2883, 0.7451, 0.0099], ["Ge", 0.3681, 0.3768, 0.0569], ["Ho", 0.5804, 0.5264, 0.9665], ["Ge", 0.7205, 0.7457, 0.0275], ["Ge", 0.9457, 0.0848, 0.4049], ["O", 0.1842, 0.3692, 0.353], ["O", 0.2866, 0.9395, 0.8957], ["Ho", 0.6672, 0.1234, 0.3934], ["O", 0.9307, 0.1927, 0.005], ["O", 0.9261, 0.3952, 0.2151], ["Ge", 0.8781, 0.1003, 0.9], ["Ho", 0.111, 0.2076, 0.9474], ["O", 0.1404, 0.6608, 0.5085], ["O", 0.381, 0.3316, 0.2116], ["O", 0.2633, 0.0672, 0.3187], ["O", 0.4247, 0.7857, 0.3336], ["O", 0.524, 0.6121, 0.162], ["O", 0.3126, 0.8946, 0.1585], ["Ho", 0.4338, 0.8337, 0.8719], ["O", 0.3747, 0.3342, 0.5355], ["Ho", 0.5912, 0.0912, 0.7787], ["O", 0.6423, 0.5052, 0.5519], ["Ho", 0.3014, 0.7731, 0.4655], ["Ho", 0.534, 0.3696, 0.6611], ["O", 0.7038, 0.6925, 0.3553], ["O", 0.1907, 0.1309, 0.8092], ["O", 0.6658, 0.2113, 0.2003], ["O", 0.914, 0.4163, 0.7499], ["Ho", 0.991, 0.3412, 0.3943], ["Ho", 0.3126, 0.2243, 0.3914], ["O", 0.4389, 0.967, 0.7181], ["O", 0.8286, 0.0336, 0.1845], ["O", 0.9947, 0.146, 0.5379], ["O", 0.4403, 0.2114, 0.7866], ["Ho", 0.0753, 0.041, 0.6884], ["O", 0.7502, 0.5043, 0.9082], ["O", 0.9869, 0.5519, 0.9484], ["O", 0.6665, 0.458, 0.3045], ["O", 0.523, 0.9906, 0.9391], ["O", 0.0479, 0.5502, 0.332], ["O", 0.3901, 0.6294, 0.57], ["O", 0.0795, 0.8375, 0.0687], ["O", 0.4666, 0.1125, 0.1198], ["O", 0.8724, 0.6438, 0.7165], ["Ge", 0.988, 0.8335, 0.9403], ["O", 0.6982, 0.844, 0.1265], ["O", 0.2956, 0.5751, 0.3323], ["Ge", 0.0376, 0.7062, 0.3747], ["Ho", 0.8105, 0.87, 0.2971], ["Ho", 0.2592, 0.4924, 0.517], ["O", 0.1052, 0.3841, 0.5847], ["O", 0.85, 0.4083, 0.4964], ["O", 0.7443, 0.6108, 0.12], ["O", 0.4862, 0.1738, 0.3406], ["O", 0.7347, 0.0663, 0.9194], ["O", 0.3276, 0.4511, 0.7066], ["Ge", 0.7006, 0.4157, 0.4521], ["Ho", 0.1872, 0.6086, 0.9213], ["Ho", 0.1264, 0.9842, 0.2362], ["Ho", 0.2745, 0.2669, 0.7031], ["O", 0.5988, 0.7222, 0.9355], ["O", 0.1788, 0.0482, 0.0485], ["O", 0.3393, 0.6846, 0.7999], ["O", 0.9359, 0.9099, 0.6597], ["O", 0.1445, 0.3555, 0.8263], ["O", 0.0275, 0.169, 0.2911], ["O", 0.9248, 0.7284, 0.4807], ["O", 0.1515, 0.5386, 0.1211], ["O", 0.2605, 0.122, 0.5794], ["Ge", 0.5119, 0.2384, 0.19], ["Ge", 0.6515, 0.6052, 0.2498], ["Ge", 0.2243, 0.8915, 0.0278], ["Ho", 0.3649, 0.1027, 0.9468], ["O", 0.6719, 0.2656, 0.7429], ["O", 0.5226, 0.3463, 0.0518], ["O", 0.8554, 0.7592, 0.9602], ["O", 0.0758, 0.7708, 0.845], ["O", 0.7015, 0.8226, 0.6056], ["O", 0.1131, 0.5763, 0.7368], ["Ge", 0.3999, 0.5833, 0.7201], ["Ge", 0.3255, 0.9845, 0.6089], ["O", 0.5334, 0.5254, 0.7775], ["O", 0.9707, 0.9792, 0.8917], ["Ge", 0.1782, 0.5024, 0.2684], ["Ho", 0.6479, 0.027, 0.1001], ["Ho", 0.3614, 0.6996, 0.1926], ["Ho", 0.4273, 0.9738, 0.2941], ["O", 0.3593, 0.5139, 0.9895], ["O", 0.2851, 0.2683, 0.0004], ["O", 0.8379, 0.2053, 0.3772], ["O", 0.8055, 0.9901, 0.452]]}, "run_times": ["r²SCAN and HSE06 on the channel's crystal in our DFT code (8 atoms): 8 s on 16 vCPUs (Intel Xeon).", "melt, quench and vibrations of the glass with PET-MAD, 6 runs (108 atoms): 1,065 to 2,475 s each on 4 vCPUs (AMD EPYC, Intel Xeon).", "r²SCAN relaxation of the glass in our DFT code, 6 runs (108 atoms): 215 to 814 s each on 16 vCPUs (Intel Xeon).", "levels of the glass in our DFT code, once with HSE06 and twice with dielectric-dependent PBE0, 6 runs (108 atoms): 336 to 1,143 s each on 16 vCPUs (AMD EPYC, Intel Xeon).", "melt and quench of the insulator on the channel with PET-MAD, 10 runs (280 atoms): 883 to 1,682 s each on 16 vCPUs (AMD EPYC, Intel Xeon).", "r²SCAN relaxation of the stack in our DFT code, 10 runs (376 atoms): 383 to 910 s each on 16 vCPUs (Intel Xeon)."]}